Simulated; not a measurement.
{"formula": "Ce(CO3)2", "space_group": "I-42d", "property": "electric field gradients and quadrupole couplings", "method": {"name": "r²SCAN", "program": "dft", "known_error": "In our tests on 74 crystals, 83 quadrupole couplings of various elements lay typically 10% from the measured ones, and within 25% four times in five, though small ones can be far off."}, "notes": ["The gradients are for atoms at rest. Vzz is the tensor's principal value of largest size. A coupling is the size of eQVzz/h, for the isotope's tabulated quadrupole moment Q (Stone, IAEA, INDC(NDS)-0833, 2021). A site's number counts its element's sites in the structure's order.", "Spin–orbit coupling is left out, which can move the gradients at and beside Ce. In our tests it moved some heavy elements' by next to nothing, and Bi's in Bi₂Se₃ by over half.", "The remaining notes are on the crystal's structure and ground state.", "The gap in r²SCAN is typically 20 to 30% too narrow, by our tests."], "values": {"sites": {"Ce": {"Vzz_1e21_V_per_m2": -19.9, "asymmetry": 0.0}, "C": {"Vzz_1e21_V_per_m2": 2.65, "asymmetry": 0.1}, "O1": {"Vzz_1e21_V_per_m2": 11.2, "asymmetry": 0.42, "Vzz_axis": "at right angles to c (towards a neighbouring C)", "isotope": "17O", "quadrupole_coupling_size_MHz": 6.91, "highest_NQR_line_MHz": 2.01}, "O2": {"Vzz_1e21_V_per_m2": 11.7, "asymmetry": 0.7, "Vzz_axis": "towards a neighbouring C", "isotope": "17O", "quadrupole_coupling_size_MHz": 7.24, "highest_NQR_line_MHz": 2.01}}}, "structure": {"cell": {"a": 7.997, "c": 6.542}, "sites": [["Ce", "4a", 0, 0, 0], ["C", "8d", 0.317, 0.25, 0.125], ["O", "8d", 0.1554, 0.25, 0.125], ["O", "16e", 0.1051, 0.1378, 0.7238]], "relaxed_in": "r²SCAN", "starting_structure": "a calculated one from the Alexandria database"}, "ground_state": {"method": "r²SCAN", "program": "dft", "energy_above_hull_meV_per_atom": 0, "magnetic_order": "none"}, "notes_on_the_results": {"notes": ["By Löwdin's projections, O1's p orbital along the axis of Vzz holds 1.42 electrons, and the two across it 1.69 each on average; O2's p orbital along the axis of Vzz holds 1.41 electrons, and the two across it 1.69 each on average. These counts move charge from anions to cations, so they compare only between sites with like neighbours, and to about 0.03 electron. In our tests such counts followed large changes of a gradient, but not always those of about 10%."]}, "run_times": {"this_property": ["r²SCAN single point with electric field gradients (18 atoms, 192 k-points): 59 s on 4 vCPUs (Intel Xeon).", "r²SCAN single point (18 atoms, 192 k-points): 66 s on 4 vCPUs (Intel Xeon).", "Together these used 8.3 vCPU-minutes."]}}